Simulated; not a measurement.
{"material": "amorphous Ta₀.₈Nd₀.₂O₂.₃ on 4H-SiC", "family": "amorphous insulators on GaN and silicon carbide", "design": {"channel": "4H-SiC", "host": "Ta", "guest": "Nd", "share": 0.2, "nitrogen": 0}, "what": "one periodic stack of amorphous Ta₀.₈Nd₀.₂O₂.₃ and 4H-SiC(0001), with two interfaces", "formula": "Nd6Ta24C120H24O81Si120", "method": "Quenched from the melt with the learned potential PET-MAD, and partly relaxed in r²SCAN (our DFT code) with the channel's inner planes held. The barriers use this stack's line-up, HSE06 edges for the channel, and dielectric-dependent PBE0 edges for the vibrating glass. The channel is two mirrored halves, whose backs are capped with hydrogen and face each other across a gap.", "check_against_measurements": {"summary": "Barriers for holes were compared with 18 photoemission values from three groups, mostly of simple oxides on GaN. A change of insulator within one group's values was 0.63 eV off, against 1.03 eV for predicting no change, but among the metal oxides alone it was hardly better than predicting no change. Barriers for electrons failed the same check (1.6 eV off, no better than no change), and oxynitrides, the interface's own dipole and the other properties are unchecked.", "properties": {"barrier for holes": {"bar": "missed, with an error in a change of 0.63 eV, where 0.5 was allowed and predicting no change gives 1.03", "least_change_taken_as_resolved": "0.65 eV"}}, "failed": {"barrier for electrons": "an error in a change of 1.63 eV, against a bar of 0.50 and 1.60 for predicting no change"}}, "known_limit": "Against 12 measured cases on GaN and SiC, ten of this method's conduction edges were within about 0.8 eV, as often high as low. MgO's was about 3 eV too low, and that of an oxide of Al and Ti 1.5 eV too high. So a change in the barrier for electrons between insulators was no better than predicting none. Where our DFT code holds a lanthanide's 4f shell in the core, it uses pslibrary's PAW files with an added f projector. That projector was set by agreement with VASP, so a repeat in VASP isn't wholly independent.", "caveats": ["The learned potential treated Nd as La. DFT has Nd with its 4f shell in the core, so the edges leave out any 4f levels.", "By our own rule, a cell is partly crystallised if its cations' strongest Bragg peak is over half a perfect crystal's. Glassy ones have 0.15 to 0.4 of it, and some lie between.", "The hybrid's gaps of these glasses can miss those of real films by about 2 eV either way. Silica's is 9.9 eV against a measured 8.9 (Afanas'ev and Stesmans, 2000), and MgO's barriers on GaN are 2.3 eV for holes and 0.1 for electrons, against a measured 1.2 and 2.8 (Supardan and colleagues, 2019)."], "quench_ps": 13.8, "partly_crystallised": false, "strongest_bragg_peak_of_the_cations": 0.408, "barriers_ev": {"electrons": 0.384, "holes": 2.117}, "r2scan_gap_at_one_k_point_ev": 2.593, "largest_force_left_ev_angstrom": 0.24, "structure_from_learned_potential": {"lattice_angstrom": [[9.228, 5.328, 0.0], [-9.228, 5.328, 0.0], [0.0, 0.0, 47.579]], "sites_fractional": [["Si", 0.996, 0.5018, 0.5759], ["Si", 0.1616, 0.8363, 0.5763], ["Si", 0.9963, 0.0011, 0.5745], ["Si", 0.1622, 0.3371, 0.5768], ["Si", 0.3337, 0.6719, 0.5771], ["Si", 0.332, 0.1712, 0.5761], ["Si", 0.5002, 0.5045, 0.576], ["Si", 0.6625, 0.8342, 0.576], ["Si", 0.4981, 0.9998, 0.5765], ["Si", 0.6657, 0.3372, 0.5753], ["Si", 0.8318, 0.6692, 0.5742], ["Si", 0.8334, 0.1711, 0.577], ["C", 0.1646, 0.6693, 0.5638], ["C", 0.3317, 0.0027, 0.5638], ["C", 0.1647, 0.1702, 0.5633], ["C", 0.3315, 0.5023, 0.5638], ["C", 0.4988, 0.8356, 0.5623], ["C", 0.4984, 0.3362, 0.5629], ["C", 0.6656, 0.6698, 0.5622], ["C", 0.8296, 0.0025, 0.5632], ["C", 0.665, 0.1685, 0.5637], ["C", 0.8319, 0.5028, 0.562], ["C", 0.9975, 0.8353, 0.5616], ["C", 0.9978, 0.3364, 0.5625], ["Si", 0.1664, 0.6671, 0.5236], ["Si", 0.333, 0.0003, 0.5235], ["Si", 0.1665, 0.1676, 0.5233], ["Si", 0.3328, 0.5004, 0.5237], ["Si", 0.4998, 0.8336, 0.5231], ["Si", 0.4996, 0.3338, 0.5231], ["Si", 0.6664, 0.6673, 0.5228], ["Si", 0.8322, 0.0004, 0.5233], ["Si", 0.6665, 0.1667, 0.5235], ["Si", 0.8333, 0.5004, 0.5227], ["Si", 0.9996, 0.8334, 0.5225], ["Si", 0.9997, 0.3339, 0.5232], ["C", 0.1667, 0.5, 0.5099], ["C", 0.3333, 0.8333, 0.5099], ["C", 0.1667, 1.0, 0.5099], ["C", 0.3333, 0.3333, 0.5099], ["C", 0.5, 0.6667, 0.5099], ["C", 0.5, 0.1667, 0.5099], ["C", 0.6667, 0.5, 0.5099], ["C", 0.8333, 0.8333, 0.5099], ["C", 0.6667, 1.0, 0.5099], ["C", 0.8333, 0.3333, 0.5099], ["C", 0.0, 0.6667, 0.5099], ["C", 0.0, 0.1667, 0.5099], ["Si", 0.1667, 0.5, 0.4701], ["Si", 0.3333, 0.8333, 0.4701], ["Si", 0.1667, 1.0, 0.4701], ["Si", 0.3333, 0.3333, 0.4701], ["Si", 0.5, 0.6667, 0.4701], ["Si", 0.5, 0.1667, 0.4701], ["Si", 0.6667, 0.5, 0.4701], ["Si", 0.8333, 0.8333, 0.4701], ["Si", 0.6667, 1.0, 0.4701], ["Si", 0.8333, 0.3333, 0.4701], ["Si", 0.0, 0.6667, 0.4701], ["Si", 0.0, 0.1667, 0.4701], ["C", 0.1667, 0.6667, 0.4569], ["C", 0.3333, 0.0, 0.4569], ["C", 0.1667, 0.1667, 0.4569], ["C", 0.3333, 0.5, 0.4569], ["C", 0.5, 0.8333, 0.4569], ["C", 0.5, 0.3333, 0.4569], ["C", 0.6667, 0.6667, 0.4569], ["C", 0.8333, 0.0, 0.4569], ["C", 0.6667, 0.1667, 0.4569], ["C", 0.8333, 0.5, 0.4569], ["C", 0.0, 0.8333, 0.4569], ["C", 0.0, 0.3333, 0.4569], ["Si", 0.1667, 0.6667, 0.4172], ["Si", 0.3333, 0.0, 0.4172], ["Si", 0.1667, 0.1667, 0.4172], ["Si", 0.3333, 0.5, 0.4172], ["Si", 0.5, 0.8333, 0.4172], ["Si", 0.5, 0.3333, 0.4172], ["Si", 0.6667, 0.6667, 0.4172], ["Si", 0.8333, 0.0, 0.4172], ["Si", 0.6667, 0.1667, 0.4172], ["Si", 0.8333, 0.5, 0.4172], ["Si", 0.0, 0.8333, 0.4172], ["Si", 0.0, 0.3333, 0.4172], ["C", 1.0, 0.5, 0.4041], ["C", 0.1667, 0.8333, 0.4041], ["C", 0.0, 0.0, 0.4041], ["C", 0.1667, 0.3333, 0.4041], ["C", 0.3333, 0.6667, 0.4041], ["C", 0.3333, 0.1667, 0.4041], ["C", 0.5, 0.5, 0.4041], ["C", 0.6667, 0.8333, 0.4041], ["C", 0.5, 1.0, 0.4041], ["C", 0.6667, 0.3333, 0.4041], ["C", 0.8333, 0.6667, 0.4041], ["C", 0.8333, 0.1667, 0.4041], ["Si", 1.0, 0.5, 0.3643], ["Si", 0.1667, 0.8333, 0.3643], ["Si", 0.0, 0.0, 0.3643], ["Si", 0.1667, 0.3333, 0.3643], ["Si", 0.3333, 0.6667, 0.3643], ["Si", 0.3333, 0.1667, 0.3643], ["Si", 0.5, 0.5, 0.3643], ["Si", 0.6667, 0.8333, 0.3643], ["Si", 0.5, 1.0, 0.3643], ["Si", 0.6667, 0.3333, 0.3643], ["Si", 0.8333, 0.6667, 0.3643], ["Si", 0.8333, 0.1667, 0.3643], ["C", 0.1667, 0.6667, 0.351], ["C", 0.3333, 0.0, 0.351], ["C", 0.1667, 0.1667, 0.351], ["C", 0.3333, 0.5, 0.351], ["C", 0.5, 0.8333, 0.351], ["C", 0.5, 0.3333, 0.351], ["C", 0.6667, 0.6667, 0.351], ["C", 0.8333, 0.0, 0.351], ["C", 0.6667, 0.1667, 0.351], ["C", 0.8333, 0.5, 0.351], ["C", 0.0, 0.8333, 0.351], ["C", 0.0, 0.3333, 0.351], ["H", 0.1667, 0.6667, 0.3285], ["H", 0.3333, 0.0, 0.3285], ["H", 0.1667, 0.1667, 0.3285], ["H", 0.3333, 0.5, 0.3285], ["H", 0.5, 0.8333, 0.3285], ["H", 0.5, 0.3333, 0.3285], ["H", 0.6667, 0.6667, 0.3285], ["H", 0.8333, 0.0, 0.3285], ["H", 0.6667, 0.1667, 0.3285], ["H", 0.8333, 0.5, 0.3285], ["H", 0.0, 0.8333, 0.3285], ["H", 0.0, 0.3333, 0.3285], ["Si", 0.004, 0.5028, 0.9994], ["Si", 0.1694, 0.837, 1.0], ["Si", 0.005, 0.9981, 0.9988], ["Si", 0.1696, 0.3327, 0.0019], ["Si", 0.3338, 0.6674, 0.0008], ["Si", 0.3383, 0.1697, 0.9998], ["Si", 0.5033, 0.5058, 0.9998], ["Si", 0.6684, 0.8341, 0.0004], ["Si", 0.5036, 0.0032, 0.0007], ["Si", 0.6681, 0.3335, 0.9993], ["Si", 0.8359, 0.6677, 0.9988], ["Si", 0.8349, 0.1661, 0.0008], ["C", 0.1682, 0.6688, 0.013], ["C", 0.337, 0.0028, 0.0133], ["C", 0.1696, 0.1664, 0.0129], ["C", 0.3349, 0.5012, 0.0138], ["C", 0.5011, 0.8342, 0.0132], ["C", 0.503, 0.3376, 0.0126], ["C", 0.6697, 0.6692, 0.0132], ["C", 0.8371, 0.9997, 0.0126], ["C", 0.6695, 0.1685, 0.0138], ["C", 0.836, 0.4998, 0.0121], ["C", 0.0018, 0.833, 0.0133], ["C", 0.002, 0.3345, 0.0129], ["Si", 0.1665, 0.6671, 0.0528], ["Si", 0.3339, 0.0006, 0.0529], ["Si", 0.1672, 0.1662, 0.0528], ["Si", 0.3339, 0.5002, 0.0533], ["Si", 0.5, 0.8334, 0.053], ["Si", 0.5006, 0.3342, 0.0526], ["Si", 0.6674, 0.6672, 0.0528], ["Si", 0.8341, 0.9995, 0.0527], ["Si", 0.667, 0.1672, 0.0531], ["Si", 0.8339, 0.5, 0.0523], ["Si", 0.0, 0.8332, 0.0527], ["Si", 0.9999, 0.3337, 0.0529], ["C", 0.1667, 0.5, 0.066], ["C", 0.3333, 0.8333, 0.066], ["C", 0.1667, 1.0, 0.066], ["C", 0.3333, 0.3333, 0.066], ["C", 0.5, 0.6667, 0.066], ["C", 0.5, 0.1667, 0.066], ["C", 0.6667, 0.5, 0.066], ["C", 0.8333, 0.8333, 0.066], ["C", 0.6667, 1.0, 0.066], ["C", 0.8333, 0.3333, 0.066], ["C", 0.0, 0.6667, 0.066], ["C", 0.0, 0.1667, 0.066], ["Si", 0.1667, 0.5, 0.1058], ["Si", 0.3333, 0.8333, 0.1058], ["Si", 0.1667, 1.0, 0.1058], ["Si", 0.3333, 0.3333, 0.1058], ["Si", 0.5, 0.6667, 0.1058], ["Si", 0.5, 0.1667, 0.1058], ["Si", 0.6667, 0.5, 0.1058], ["Si", 0.8333, 0.8333, 0.1058], ["Si", 0.6667, 1.0, 0.1058], ["Si", 0.8333, 0.3333, 0.1058], ["Si", 0.0, 0.6667, 0.1058], ["Si", 0.0, 0.1667, 0.1058], ["C", 0.1667, 0.6667, 0.1191], ["C", 0.3333, 0.0, 0.1191], ["C", 0.1667, 0.1667, 0.1191], ["C", 0.3333, 0.5, 0.1191], ["C", 0.5, 0.8333, 0.1191], ["C", 0.5, 0.3333, 0.1191], ["C", 0.6667, 0.6667, 0.1191], ["C", 0.8333, 0.0, 0.1191], ["C", 0.6667, 0.1667, 0.1191], ["C", 0.8333, 0.5, 0.1191], ["C", 0.0, 0.8333, 0.1191], ["C", 0.0, 0.3333, 0.1191], ["Si", 0.1667, 0.6667, 0.1588], ["Si", 0.3333, 0.0, 0.1588], ["Si", 0.1667, 0.1667, 0.1588], ["Si", 0.3333, 0.5, 0.1588], ["Si", 0.5, 0.8333, 0.1588], ["Si", 0.5, 0.3333, 0.1588], ["Si", 0.6667, 0.6667, 0.1588], ["Si", 0.8333, 0.0, 0.1588], ["Si", 0.6667, 0.1667, 0.1588], ["Si", 0.8333, 0.5, 0.1588], ["Si", 0.0, 0.8333, 0.1588], ["Si", 0.0, 0.3333, 0.1588], ["C", 1.0, 0.5, 0.1719], ["C", 0.1667, 0.8333, 0.1719], ["C", 0.0, 0.0, 0.1719], ["C", 0.1667, 0.3333, 0.1719], ["C", 0.3333, 0.6667, 0.1719], ["C", 0.3333, 0.1667, 0.1719], ["C", 0.5, 0.5, 0.1719], ["C", 0.6667, 0.8333, 0.1719], ["C", 0.5, 1.0, 0.1719], ["C", 0.6667, 0.3333, 0.1719], ["C", 0.8333, 0.6667, 0.1719], ["C", 0.8333, 0.1667, 0.1719], ["Si", 1.0, 0.5, 0.2117], ["Si", 0.1667, 0.8333, 0.2117], ["Si", 0.0, 0.0, 0.2117], ["Si", 0.1667, 0.3333, 0.2117], ["Si", 0.3333, 0.6667, 0.2117], ["Si", 0.3333, 0.1667, 0.2117], ["Si", 0.5, 0.5, 0.2117], ["Si", 0.6667, 0.8333, 0.2117], ["Si", 0.5, 1.0, 0.2117], ["Si", 0.6667, 0.3333, 0.2117], ["Si", 0.8333, 0.6667, 0.2117], ["Si", 0.8333, 0.1667, 0.2117], ["C", 0.1667, 0.6667, 0.2249], ["C", 0.3333, 0.0, 0.2249], ["C", 0.1667, 0.1667, 0.2249], ["C", 0.3333, 0.5, 0.2249], ["C", 0.5, 0.8333, 0.2249], ["C", 0.5, 0.3333, 0.2249], ["C", 0.6667, 0.6667, 0.2249], ["C", 0.8333, 0.0, 0.2249], ["C", 0.6667, 0.1667, 0.2249], ["C", 0.8333, 0.5, 0.2249], ["C", 0.0, 0.8333, 0.2249], ["C", 0.0, 0.3333, 0.2249], ["H", 0.1667, 0.6667, 0.2474], ["H", 0.3333, 0.0, 0.2474], ["H", 0.1667, 0.1667, 0.2474], ["H", 0.3333, 0.5, 0.2474], ["H", 0.5, 0.8333, 0.2474], ["H", 0.5, 0.3333, 0.2474], ["H", 0.6667, 0.6667, 0.2474], ["H", 0.8333, 0.0, 0.2474], ["H", 0.6667, 0.1667, 0.2474], ["H", 0.8333, 0.5, 0.2474], ["H", 0.0, 0.8333, 0.2474], ["H", 0.0, 0.3333, 0.2474], ["O", 0.1736, 0.3411, 0.9666], ["O", 0.2676, 0.9153, 0.7546], ["O", 0.6776, 0.357, 0.6095], ["O", 0.8224, 0.8132, 0.6525], ["Ta", 0.1699, 0.4788, 0.944], ["O", 0.5174, 0.5215, 0.6101], ["O", 0.8409, 0.3559, 0.6566], ["O", 0.3671, 0.2907, 0.8366], ["Ta", 0.5169, 0.6663, 0.9368], ["Ta", 0.9996, 0.8592, 0.6351], ["Ta", 0.2477, 0.646, 0.8226], ["O", 0.9712, 0.8558, 0.8409], ["O", 0.186, 0.6021, 0.7073], ["Nd", 0.5296, 0.9635, 0.8745], ["Ta", 0.0503, 0.2337, 0.7588], ["O", 0.533, 0.8456, 0.9208], ["O", 0.497, 0.9869, 0.6107], ["O", 0.3024, 0.8093, 0.6601], ["O", 0.0223, 0.1744, 0.8644], ["O", 0.4668, 0.3663, 0.7876], ["O", 0.506, 0.6957, 0.6573], ["O", 0.6541, 0.8379, 0.9653], ["O", 0.3352, 0.7504, 0.8528], ["O", 0.7185, 0.5566, 0.755], ["Ta", 0.6365, 0.666, 0.6379], ["O", 0.1364, 0.1237, 0.9158], ["O", 0.0161, 0.8087, 0.9162], ["O", 0.0437, 0.3617, 0.9144], ["O", 0.1023, 0.1103, 0.7435], ["O", 0.1751, 0.8506, 0.966], ["O", 0.6548, 0.3216, 0.9651], ["O", 0.8636, 0.3892, 0.7549], ["Ta", 0.7241, 0.9069, 0.7518], ["O", 0.9755, 0.4903, 0.6105], ["O", 0.856, 0.5824, 0.871], ["O", 0.5931, 0.9837, 0.6653], ["O", 0.8501, 0.1848, 0.6112], ["O", 0.5046, 0.5306, 0.9657], ["O", 0.646, 0.6614, 0.9137], ["Ta", 0.7528, 0.2147, 0.7796], ["O", 0.5691, 0.1513, 0.7559], ["O", 0.943, 0.6257, 0.7109], ["Ta", 0.792, 0.4722, 0.7302], ["Ta", 0.5982, 0.5676, 0.7867], ["O", 0.6313, 0.1368, 0.9186], ["O", 0.3322, 0.5502, 0.9189], ["O", 0.4513, 0.5774, 0.8084], ["O", 0.9308, 0.2407, 0.7935], ["O", 0.5788, 0.6963, 0.7612], ["O", 0.3471, 0.6919, 0.6107], ["O", 0.831, 0.6622, 0.9654], ["O", 0.6757, 0.522, 0.655], ["O", 0.3323, 0.0319, 0.9197], ["O", 0.132, 0.0141, 0.658], ["Ta", 0.0096, 0.1752, 0.9018], ["O", 0.6669, 0.3301, 0.7072], ["O", 0.0674, 0.6417, 0.8225], ["O", 0.0791, 0.3335, 0.7234], ["Ta", 0.4989, 0.227, 0.8241], ["O", 0.9893, 0.9872, 0.6087], ["Nd", 0.5312, 0.0792, 0.7011], ["Ta", 0.436, 0.9635, 0.7723], ["O", 0.8238, 0.151, 0.9664], ["O", 0.6995, 0.9728, 0.8514], ["O", 0.6889, 0.305, 0.8067], ["O", 0.7409, 0.6039, 0.8143], ["O", 0.3468, 0.1703, 0.9653], ["O", 0.4365, 0.1681, 0.6683], ["Ta", 0.1409, 0.9591, 0.9369], ["O", 0.8333, 0.67, 0.6095], ["O", 0.8482, 0.9026, 0.7789], ["O", 0.8084, 0.8698, 0.7228], ["O", 0.6495, 0.8204, 0.6107], ["O", 0.983, 0.6741, 0.6539], ["Ta", 0.1886, 0.4145, 0.6897], ["O", 0.3266, 0.653, 0.966], ["O", 0.5199, 0.8923, 0.7413], ["O", 0.0223, 0.2338, 0.6673], ["Nd", 0.0271, 0.8745, 0.7375], ["O", 0.83, 0.1223, 0.7472], ["Ta", 0.9951, 0.3244, 0.6374], ["O", 0.3997, 0.0489, 0.8064], ["Ta", 0.4681, 0.8458, 0.6396], ["O", 0.8222, 0.0395, 0.9137], ["O", 0.6464, 0.0142, 0.7903], ["O", 0.5488, 0.3494, 0.9152], ["Nd", 0.8878, 0.0234, 0.8257], ["O", 0.1935, 0.4493, 0.8296], ["Ta", 0.1309, 0.704, 0.6828], ["Ta", 0.2847, 0.3602, 0.8091], ["O", 0.0229, 0.9966, 0.965], ["O", 0.2238, 0.4159, 0.7717], ["Ta", 0.4992, 0.1961, 0.9369], ["O", 0.5393, 0.1788, 0.8572], ["O", 0.3632, 0.5045, 0.7084], ["O", 0.3348, 0.1856, 0.6106], ["O", 0.133, 0.5046, 0.6594], ["Nd", 0.7962, 0.5672, 0.9218], ["Ta", 0.9107, 0.667, 0.8374], ["Ta", 0.3032, 0.1891, 0.6496], ["O", 0.1433, 0.3369, 0.6111], ["Nd", 0.3406, 0.6295, 0.7443], ["O", 0.0277, 0.5069, 0.9643], ["Ta", 0.8112, 0.4852, 0.6366], ["Ta", 0.6755, 0.017, 0.941], ["O", 0.5211, 0.0154, 0.9662], ["O", 0.3424, 0.7591, 0.7904], ["O", 0.139, 0.8434, 0.6101], ["O", 0.2951, 0.3417, 0.6654], ["O", 0.1316, 0.1824, 0.7974], ["O", 0.1796, 0.8718, 0.7011]]}, "structure_after_r2scan": {"lattice_angstrom": [[9.228, 5.328, 0.0], [-9.228, 5.328, 0.0], [0.0, 0.0, 47.579]], "sites_fractional": [["Si", 0.9964, 0.4981, 0.5757], ["Si", 0.1621, 0.8324, 0.576], ["Si", 0.9968, 0.9974, 0.5749], ["Si", 0.1625, 0.3337, 0.5765], ["Si", 0.3338, 0.6684, 0.5769], ["Si", 0.3328, 0.1675, 0.5755], ["Si", 0.5001, 0.5012, 0.5758], ["Si", 0.6624, 0.8315, 0.5762], ["Si", 0.499, 0.9971, 0.5764], ["Si", 0.6655, 0.334, 0.5751], ["Si", 0.8319, 0.6659, 0.5743], ["Si", 0.8329, 0.1673, 0.5766], ["C", 0.1647, 0.666, 0.5638], ["C", 0.3321, 0.9993, 0.5637], ["C", 0.1647, 0.1668, 0.5634], ["C", 0.3315, 0.4993, 0.5637], ["C", 0.4992, 0.833, 0.5622], ["C", 0.4987, 0.3337, 0.5627], ["C", 0.6661, 0.6676, 0.5625], ["C", 0.8302, 0.9992, 0.5635], ["C", 0.6651, 0.166, 0.5636], ["C", 0.8321, 0.5, 0.562], ["C", 0.9976, 0.8323, 0.5616], ["C", 0.9978, 0.3332, 0.5624], ["Si", 0.1663, 0.6664, 0.5236], ["Si", 0.3332, 0.9996, 0.5234], ["Si", 0.1663, 0.1669, 0.5233], ["Si", 0.3328, 0.4999, 0.5236], ["Si", 0.5, 0.8332, 0.5231], ["Si", 0.4997, 0.3334, 0.523], ["Si", 0.6665, 0.6671, 0.5229], ["Si", 0.8323, 0.9997, 0.5233], ["Si", 0.6665, 0.1663, 0.5234], ["Si", 0.8334, 0.5, 0.5227], ["Si", 0.9995, 0.8329, 0.5226], ["Si", 0.9996, 0.3334, 0.5231], ["C", 0.1667, 0.5, 0.5099], ["C", 0.3333, 0.8333, 0.5099], ["C", 0.1667, 1.0, 0.5099], ["C", 0.3333, 0.3333, 0.5099], ["C", 0.5, 0.6667, 0.5099], ["C", 0.5, 0.1667, 0.5099], ["C", 0.6667, 0.5, 0.5099], ["C", 0.8333, 0.8333, 0.5099], ["C", 0.6667, 1.0, 0.5099], ["C", 0.8333, 0.3333, 0.5099], ["C", 0.0, 0.6667, 0.5099], ["C", 0.0, 0.1667, 0.5099], ["Si", 0.1667, 0.5, 0.4701], ["Si", 0.3333, 0.8333, 0.4701], ["Si", 0.1667, 1.0, 0.4701], ["Si", 0.3333, 0.3333, 0.4701], ["Si", 0.5, 0.6667, 0.4701], ["Si", 0.5, 0.1667, 0.4701], ["Si", 0.6667, 0.5, 0.4701], ["Si", 0.8333, 0.8333, 0.4701], ["Si", 0.6667, 1.0, 0.4701], ["Si", 0.8333, 0.3333, 0.4701], ["Si", 0.0, 0.6667, 0.4701], ["Si", 0.0, 0.1667, 0.4701], ["C", 0.1667, 0.6667, 0.4569], ["C", 0.3333, 0.0, 0.4569], ["C", 0.1667, 0.1667, 0.4569], ["C", 0.3333, 0.5, 0.4569], ["C", 0.5, 0.8333, 0.4569], ["C", 0.5, 0.3333, 0.4569], ["C", 0.6667, 0.6667, 0.4569], ["C", 0.8333, 0.0, 0.4569], ["C", 0.6667, 0.1667, 0.4569], ["C", 0.8333, 0.5, 0.4569], ["C", 0.0, 0.8333, 0.4569], ["C", 0.0, 0.3333, 0.4569], ["Si", 0.1667, 0.6667, 0.4172], ["Si", 0.3333, 0.0, 0.4172], ["Si", 0.1667, 0.1667, 0.4172], ["Si", 0.3333, 0.5, 0.4172], ["Si", 0.5, 0.8333, 0.4172], ["Si", 0.5, 0.3333, 0.4172], ["Si", 0.6667, 0.6667, 0.4172], ["Si", 0.8333, 0.0, 0.4172], ["Si", 0.6667, 0.1667, 0.4172], ["Si", 0.8333, 0.5, 0.4172], ["Si", 0.0, 0.8333, 0.4172], ["Si", 0.0, 0.3333, 0.4172], ["C", 1.0, 0.5, 0.4041], ["C", 0.1667, 0.8333, 0.4041], ["C", 0.0, 0.0, 0.4041], ["C", 0.1667, 0.3333, 0.4041], ["C", 0.3333, 0.6667, 0.4041], ["C", 0.3333, 0.1667, 0.4041], ["C", 0.5, 0.5, 0.4041], ["C", 0.6667, 0.8333, 0.4041], ["C", 0.5, 1.0, 0.4041], ["C", 0.6667, 0.3333, 0.4041], ["C", 0.8333, 0.6667, 0.4041], ["C", 0.8333, 0.1667, 0.4041], ["Si", 1.0, 0.5, 0.3643], ["Si", 0.1667, 0.8333, 0.3643], ["Si", 0.0, 0.0, 0.3643], ["Si", 0.1667, 0.3333, 0.3643], ["Si", 0.3333, 0.6667, 0.3643], ["Si", 0.3333, 0.1667, 0.3643], ["Si", 0.5, 0.5, 0.3643], ["Si", 0.6667, 0.8333, 0.3643], ["Si", 0.5, 1.0, 0.3643], ["Si", 0.6667, 0.3333, 0.3643], ["Si", 0.8333, 0.6667, 0.3643], ["Si", 0.8333, 0.1667, 0.3643], ["C", 0.1667, 0.6667, 0.351], ["C", 0.3333, 0.0, 0.351], ["C", 0.1667, 0.1667, 0.351], ["C", 0.3333, 0.5, 0.351], ["C", 0.5, 0.8333, 0.351], ["C", 0.5, 0.3333, 0.351], ["C", 0.6667, 0.6667, 0.351], ["C", 0.8333, 0.0, 0.351], ["C", 0.6667, 0.1667, 0.351], ["C", 0.8333, 0.5, 0.351], ["C", 0.0, 0.8333, 0.351], ["C", 0.0, 0.3333, 0.351], ["H", 0.1667, 0.6667, 0.3285], ["H", 0.3333, 0.0, 0.3285], ["H", 0.1667, 0.1667, 0.3285], ["H", 0.3333, 0.5, 0.3285], ["H", 0.5, 0.8333, 0.3285], ["H", 0.5, 0.3333, 0.3285], ["H", 0.6667, 0.6667, 0.3285], ["H", 0.8333, 0.0, 0.3285], ["H", 0.6667, 0.1667, 0.3285], ["H", 0.8333, 0.5, 0.3285], ["H", 0.0, 0.8333, 0.3285], ["H", 0.0, 0.3333, 0.3285], ["Si", 0.0025, 0.5017, 0.9995], ["Si", 0.1678, 0.8359, 0.0001], ["Si", 0.0033, 0.997, 0.9993], ["Si", 0.1682, 0.3318, 0.0019], ["Si", 0.3322, 0.6657, 0.0007], ["Si", 0.3371, 0.1691, 0.9999], ["Si", 0.5024, 0.5044, 0.0002], ["Si", 0.6669, 0.8328, 0.0006], ["Si", 0.5017, 0.0019, 0.0008], ["Si", 0.6667, 0.3325, 0.9991], ["Si", 0.8347, 0.6662, 0.999], ["Si", 0.8332, 0.1644, 0.0007], ["C", 0.1673, 0.668, 0.0129], ["C", 0.3356, 0.0018, 0.0133], ["C", 0.1684, 0.1659, 0.013], ["C", 0.3338, 0.5, 0.0138], ["C", 0.4996, 0.833, 0.013], ["C", 0.5023, 0.3366, 0.0127], ["C", 0.6688, 0.6684, 0.0133], ["C", 0.8356, 0.9987, 0.0127], ["C", 0.6684, 0.1676, 0.0136], ["C", 0.8347, 0.4984, 0.0122], ["C", 0.0005, 0.8319, 0.0135], ["C", 0.0004, 0.333, 0.0128], ["Si", 0.1664, 0.667, 0.0528], ["Si", 0.3337, 0.0004, 0.0529], ["Si", 0.1671, 0.1662, 0.0528], ["Si", 0.3336, 0.5, 0.0532], ["Si", 0.4996, 0.8331, 0.0529], ["Si", 0.5005, 0.3341, 0.0526], ["Si", 0.6673, 0.6672, 0.0528], ["Si", 0.8338, 0.9992, 0.0527], ["Si", 0.6669, 0.1671, 0.053], ["Si", 0.8336, 0.4995, 0.0523], ["Si", 0.9998, 0.8329, 0.0527], ["Si", 0.9995, 0.3333, 0.0529], ["C", 0.1667, 0.5, 0.066], ["C", 0.3333, 0.8333, 0.066], ["C", 0.1667, 1.0, 0.066], ["C", 0.3333, 0.3333, 0.066], ["C", 0.5, 0.6667, 0.066], ["C", 0.5, 0.1667, 0.066], ["C", 0.6667, 0.5, 0.066], ["C", 0.8333, 0.8333, 0.066], ["C", 0.6667, 1.0, 0.066], ["C", 0.8333, 0.3333, 0.066], ["C", 0.0, 0.6667, 0.066], ["C", 0.0, 0.1667, 0.066], ["Si", 0.1667, 0.5, 0.1058], ["Si", 0.3333, 0.8333, 0.1058], ["Si", 0.1667, 1.0, 0.1058], ["Si", 0.3333, 0.3333, 0.1058], ["Si", 0.5, 0.6667, 0.1058], ["Si", 0.5, 0.1667, 0.1058], ["Si", 0.6667, 0.5, 0.1058], ["Si", 0.8333, 0.8333, 0.1058], ["Si", 0.6667, 1.0, 0.1058], ["Si", 0.8333, 0.3333, 0.1058], ["Si", 0.0, 0.6667, 0.1058], ["Si", 0.0, 0.1667, 0.1058], ["C", 0.1667, 0.6667, 0.1191], ["C", 0.3333, 0.0, 0.1191], ["C", 0.1667, 0.1667, 0.1191], ["C", 0.3333, 0.5, 0.1191], ["C", 0.5, 0.8333, 0.1191], ["C", 0.5, 0.3333, 0.1191], ["C", 0.6667, 0.6667, 0.1191], ["C", 0.8333, 0.0, 0.1191], ["C", 0.6667, 0.1667, 0.1191], ["C", 0.8333, 0.5, 0.1191], ["C", 0.0, 0.8333, 0.1191], ["C", 0.0, 0.3333, 0.1191], ["Si", 0.1667, 0.6667, 0.1588], ["Si", 0.3333, 0.0, 0.1588], ["Si", 0.1667, 0.1667, 0.1588], ["Si", 0.3333, 0.5, 0.1588], ["Si", 0.5, 0.8333, 0.1588], ["Si", 0.5, 0.3333, 0.1588], ["Si", 0.6667, 0.6667, 0.1588], ["Si", 0.8333, 0.0, 0.1588], ["Si", 0.6667, 0.1667, 0.1588], ["Si", 0.8333, 0.5, 0.1588], ["Si", 0.0, 0.8333, 0.1588], ["Si", 0.0, 0.3333, 0.1588], ["C", 1.0, 0.5, 0.1719], ["C", 0.1667, 0.8333, 0.1719], ["C", 0.0, 0.0, 0.1719], ["C", 0.1667, 0.3333, 0.1719], ["C", 0.3333, 0.6667, 0.1719], ["C", 0.3333, 0.1667, 0.1719], ["C", 0.5, 0.5, 0.1719], ["C", 0.6667, 0.8333, 0.1719], ["C", 0.5, 1.0, 0.1719], ["C", 0.6667, 0.3333, 0.1719], ["C", 0.8333, 0.6667, 0.1719], ["C", 0.8333, 0.1667, 0.1719], ["Si", 1.0, 0.5, 0.2117], ["Si", 0.1667, 0.8333, 0.2117], ["Si", 0.0, 0.0, 0.2117], ["Si", 0.1667, 0.3333, 0.2117], ["Si", 0.3333, 0.6667, 0.2117], ["Si", 0.3333, 0.1667, 0.2117], ["Si", 0.5, 0.5, 0.2117], ["Si", 0.6667, 0.8333, 0.2117], ["Si", 0.5, 1.0, 0.2117], ["Si", 0.6667, 0.3333, 0.2117], ["Si", 0.8333, 0.6667, 0.2117], ["Si", 0.8333, 0.1667, 0.2117], ["C", 0.1667, 0.6667, 0.2249], ["C", 0.3333, 0.0, 0.2249], ["C", 0.1667, 0.1667, 0.2249], ["C", 0.3333, 0.5, 0.2249], ["C", 0.5, 0.8333, 0.2249], ["C", 0.5, 0.3333, 0.2249], ["C", 0.6667, 0.6667, 0.2249], ["C", 0.8333, 0.0, 0.2249], ["C", 0.6667, 0.1667, 0.2249], ["C", 0.8333, 0.5, 0.2249], ["C", 0.0, 0.8333, 0.2249], ["C", 0.0, 0.3333, 0.2249], ["H", 0.1667, 0.6667, 0.2474], ["H", 0.3333, 0.0, 0.2474], ["H", 0.1667, 0.1667, 0.2474], ["H", 0.3333, 0.5, 0.2474], ["H", 0.5, 0.8333, 0.2474], ["H", 0.5, 0.3333, 0.2474], ["H", 0.6667, 0.6667, 0.2474], ["H", 0.8333, 0.0, 0.2474], ["H", 0.6667, 0.1667, 0.2474], ["H", 0.8333, 0.5, 0.2474], ["H", 0.0, 0.8333, 0.2474], ["H", 0.0, 0.3333, 0.2474], ["O", 0.1698, 0.3394, 0.9665], ["O", 0.3092, 0.8963, 0.7485], ["O", 0.677, 0.3509, 0.6094], ["O", 0.8252, 0.8056, 0.6528], ["Ta", 0.166, 0.476, 0.9438], ["O", 0.5192, 0.5164, 0.6099], ["O", 0.8402, 0.3454, 0.6563], ["O", 0.3984, 0.2629, 0.836], ["Ta", 0.5141, 0.661, 0.9371], ["Ta", 0.0024, 0.8504, 0.6353], ["Ta", 0.2843, 0.6303, 0.8237], ["O", 0.0015, 0.8384, 0.8417], ["O", 0.211, 0.5841, 0.7065], ["Nd", 0.5752, 0.9506, 0.8739], ["Ta", 0.0872, 0.2011, 0.7599], ["O", 0.5308, 0.8394, 0.9205], ["O", 0.502, 0.9838, 0.6107], ["O", 0.3007, 0.7842, 0.6566], ["O", 0.0249, 0.1699, 0.863], ["O", 0.5201, 0.3617, 0.79], ["O", 0.5118, 0.6879, 0.6575], ["O", 0.6514, 0.8358, 0.9653], ["O", 0.3865, 0.748, 0.8516], ["O", 0.7761, 0.5431, 0.7587], ["Ta", 0.6405, 0.6561, 0.638], ["O", 0.1215, 0.1159, 0.9161], ["O", 0.0068, 0.8037, 0.9173], ["O", 0.043, 0.3578, 0.9139], ["O", 0.1246, 0.0635, 0.747], ["O", 0.1718, 0.8478, 0.9661], ["O", 0.6527, 0.3196, 0.9648], ["O", 0.88, 0.3396, 0.7506], ["Ta", 0.7337, 0.8565, 0.7529], ["O", 0.9753, 0.4825, 0.6104], ["O", 0.8868, 0.5707, 0.8759], ["O", 0.5766, 0.9697, 0.6675], ["O", 0.8465, 0.1753, 0.6111], ["O", 0.5038, 0.5274, 0.9659], ["O", 0.6449, 0.6568, 0.9141], ["Ta", 0.782, 0.1766, 0.7774], ["O", 0.6004, 0.1103, 0.7525], ["O", 0.9632, 0.5906, 0.71], ["Ta", 0.8095, 0.4417, 0.7305], ["Ta", 0.6539, 0.5757, 0.7885], ["O", 0.6221, 0.1285, 0.9183], ["O", 0.3312, 0.5415, 0.9193], ["O", 0.4955, 0.5694, 0.8084], ["O", 0.9622, 0.2104, 0.7928], ["O", 0.5928, 0.6387, 0.7555], ["O", 0.3484, 0.6843, 0.6105], ["O", 0.829, 0.6581, 0.9656], ["O", 0.6773, 0.513, 0.6553], ["O", 0.324, 0.0323, 0.92], ["O", 0.1349, 0.0026, 0.6587], ["Ta", 0.0026, 0.1717, 0.9002], ["O", 0.6584, 0.3086, 0.7103], ["O", 0.1029, 0.622, 0.8272], ["O", 0.1047, 0.2994, 0.7243], ["Ta", 0.5304, 0.2045, 0.8209], ["O", 0.9906, 0.9793, 0.6092], ["Nd", 0.5033, 0.0586, 0.7026], ["Ta", 0.463, 0.9304, 0.7709], ["O", 0.8205, 0.147, 0.9661], ["O", 0.7333, 0.9384, 0.8499], ["O", 0.7195, 0.2674, 0.8037], ["O", 0.779, 0.5705, 0.8183], ["O", 0.3447, 0.1699, 0.9655], ["O", 0.4381, 0.1635, 0.6691], ["Ta", 0.134, 0.9559, 0.9375], ["O", 0.8328, 0.6636, 0.6098], ["O", 0.8002, 0.8047, 0.7869], ["O", 0.8406, 0.828, 0.7269], ["O", 0.6484, 0.8174, 0.6113], ["O", 0.9863, 0.6633, 0.6541], ["Ta", 0.1962, 0.3958, 0.6896], ["O", 0.3243, 0.6487, 0.9658], ["O", 0.5462, 0.8468, 0.7411], ["O", 0.0204, 0.2211, 0.6671], ["Nd", 0.0574, 0.8322, 0.7351], ["O", 0.8649, 0.0692, 0.7501], ["Ta", 0.9927, 0.3105, 0.637], ["O", 0.4252, 0.0277, 0.8021], ["Ta", 0.4801, 0.8404, 0.6382], ["O", 0.8093, 0.0408, 0.9109], ["O", 0.6645, 0.9756, 0.789], ["O", 0.5497, 0.3478, 0.9151], ["Nd", 0.9254, 0.0003, 0.8264], ["O", 0.241, 0.4375, 0.8294], ["Ta", 0.1412, 0.6738, 0.6798], ["Ta", 0.3329, 0.3478, 0.8086], ["O", 0.018, 0.994, 0.9655], ["O", 0.2686, 0.3871, 0.7703], ["Ta", 0.4948, 0.1926, 0.9366], ["O", 0.5718, 0.1479, 0.8533], ["O", 0.3742, 0.4685, 0.7061], ["O", 0.3381, 0.1757, 0.61], ["O", 0.1298, 0.4895, 0.6597], ["Nd", 0.7913, 0.5639, 0.9228], ["Ta", 0.945, 0.6482, 0.8416], ["Ta", 0.3048, 0.1766, 0.6486], ["O", 0.1422, 0.3302, 0.6108], ["Nd", 0.3657, 0.5933, 0.7428], ["O", 0.0242, 0.5033, 0.9643], ["Ta", 0.8127, 0.4762, 0.6364], ["Ta", 0.6699, 0.0133, 0.9414], ["O", 0.517, 0.0128, 0.9661], ["O", 0.3548, 0.7256, 0.7883], ["O", 0.139, 0.8347, 0.61], ["O", 0.2918, 0.3311, 0.6612], ["O", 0.1706, 0.1669, 0.7986], ["O", 0.1947, 0.8493, 0.6982]]}, "definitions": "The barrier for holes is the channel's valence edge less the insulator's, and that for electrons is the insulator's conduction edge less the channel's. By our own rule, the glass's valence edge passes over one filled level for every 20 anions, which in oxides usually puts it 0.2 to 0.7 eV under the highest, and with nitrogen can put it further. Its conduction edge passes over up to as many empty levels that are spread over fewer than ten atoms.", "run_times": ["r²SCAN and HSE06 on the channel's crystal in our DFT code (8 atoms): 8 s on 16 vCPUs (Intel Xeon).", "melt, quench and vibrations of the glass with PET-MAD, 6 runs (99 atoms): 1,035 to 1,217 s each on 4 vCPUs (Intel Xeon).", "r²SCAN relaxation of the glass in our DFT code, 6 runs (99 atoms): 221 to 870 s each on 16 vCPUs (AMD EPYC, Intel Xeon).", "levels of the glass in our DFT code, once with HSE06 and twice with dielectric-dependent PBE0, 6 runs (99 atoms): 238 to 509 s each on 16 vCPUs (AMD EPYC, Intel Xeon).", "melt and quench of the insulator on the channel with PET-MAD, 10 runs (279 atoms): 1,312 to 2,189 s each on 16 vCPUs (AMD EPYC).", "r²SCAN relaxation of the stack in our DFT code, 10 runs (375 atoms): 216 to 638 s each on 16 vCPUs (AMD EPYC, Intel Xeon)."]}